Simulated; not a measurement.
{"formula": "Fe3RhO", "space_group": "Pm-3m", "property": "optical response and colour of a metal", "method": {"name": "r²SCAN", "program": "dft", "known_error": "In our tests on 21 metals, its reflectance near 633 nm missed the measured one by 4 percentage points in the median, but by 19 to 28 in copper, TiN and AuAl₂, and in an earlier test by 38 in VN."}, "notes": ["The spectrum is that of independent particles, without local fields or spin–orbit coupling. The free electrons' damping isn't calculated, but taken as 0.1 eV. The transitions between bands are smeared by 0.1 eV, and their lifetimes, which would smooth peaks and dips, are left out.", "A reflectance is a flat surface's at normal incidence, and the colour is that of its mirror reflection in daylight. They and ε are means over polarisations. The film is free-standing and has that mean ε, and the sunlight is AM1.5G. The sphere is far smaller than the wavelength, and a value for a range is a mean over photon energy. The dip is the lowest clear local minimum from 390 to 750 nm, and its place is only rough.", "These are the figures of the magnetic order that is given, and can change much with that order. The plasma energy and colour can be far off if the moments are false.", "The lowest plasmon is taken as the first energy at which ε₁ rises through zero with an ε₂ under 2, or under 5 if that zero is sharp. The strongest peak of energy loss can lie far higher.", "The remaining notes are on the crystal's structure and ground state.", "r²SCAN can give a metal moments that are too large, or that the real one lacks, and can choose the wrong order."], "caution": "The crystal's structure or ground state is in some doubt; see the notes after the results.", "structure": {"cell": {"a": 3.88}, "sites": [["Fe", "3c", 0, 0.5, 0.5], ["Rh", "1a", 0, 0, 0], ["O", "1b", 0.5, 0.5, 0.5]], "relaxed_in": "r²SCAN", "starting_structure": "a calculated one from the Alexandria database"}, "values": {"unscreened_plasma_energy_of_free_electrons_eV": 3.56, "lowest_plasmon_eV": 7.74, "interband_onset_eV": null, "reflectance_percent": {"450 nm": 64, "550 nm": 52, "633 nm": 55, "650 nm": 55}, "permittivity_at_633_nm": {"ε1": 1.4, "ε2": 23}, "dip_in_reflectance": {"wavelength_nm": 560, "reflectance_percent": 51}, "interband_ε2": {"0.5 eV": 62, "0.75 eV": 41, "1 eV": 36, "1.25 eV": 32, "1.5 eV": 25, "2 eV": 22, "3 eV": 13, "5 eV": 6.5}, "colour_CIELAB": {"L*": 78, "a*": 3, "b*": -8, "C*": 8}, "sunlight_absorbed_by_an_opaque_piece_percent": 41, "daylight_through_a_10_nm_film_percent": 20, "absorption_of_a_small_sphere_in_water_um2_per_um3": {"400 to 700 nm": 13, "700 to 1350 nm": 5.0}, "mean_interband_ε2_from_800_to_2500_nm": 38}, "ground_state": {"method": "r²SCAN", "program": "dft", "energy_above_hull_meV_per_atom": 392, "magnetic_order": "ferromagnetic"}, "notes_on_the_results": {"notes": ["The mean ε₁ first rises through zero at 0.91 eV, but with an ε₂ of 36 that is too damped to count as a plasmon. The lowest zero that is sharp, or has little loss, is the plasmon at 7.74 eV.", "Up to 8 eV, the mean ε₂ of the transitions between bands has a local peak of 27 at 2.5 eV. It is already over 1 at 0.3 eV, the lowest energy that is looked at, so no onset is given. A clear window, in which it stays under 1 just above the plasmon, is looked for only where the plasmon lies under 5 eV.", "The absorption of a small sphere of it in water has no strong, clear peak between 0.5 and 5 eV, but rises to 83 μm² per μm³ by 5 eV. The sphere's plasmon needs ε₁ near −3.5 and a small ε₂.", "The remaining notes are on the crystal's structure and ground state.", "The ground state leaves out spin–orbit coupling, which is strong on Rh, and can change or remove the moments, and with them the order and any gap."]}, "run_times": {"this_property": ["r²SCAN single point with independent-particle optics (5 atoms, 1,458 k-points, 83 bands, k·p interpolation between the k-points, spin-polarised): 55 s on 4 vCPUs (AMD EPYC)."]}}